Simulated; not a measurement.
{"formula": "LaSn", "space_group": "Cmcm", "property": "electron–phonon coupling and superconductivity", "method": {"name": "Harmonic phonons and their coupling to the electrons by linear response in r²SCAN, without spin–orbit coupling, and then the isotropic Eliashberg equations, with an assumed μ* of 0.13, the conventional value (arXiv:cond-mat/9604124), which we take at the phonons' root mean square energy", "program": "dft", "known_error": "In our tests on 39 superconductors it gave 0.3 to 5.5 times the measured transition temperature, and typically 1.3 times, on 20 its λ was typically 1.5 times the value inferred from experiment, and a few metals that hardly superconduct, or don't, got transitions of up to 12 K."}, "notes": ["The mesh of phonons stands for a supercell 12 Å wide. The electrons' smearing of 0.4 eV, with which the phonons were calculated, can hide a weak charge-density wave. For the sums over the Fermi surface, the phonons and their coupling were interpolated onto a much denser mesh.", "The anisotropic transition temperature is from equations that let the gap vary over the Fermi surface, and follow the density of states away from the Fermi level.", "A transition temperature of zero means that none was found down to 0.1 K."], "caution": "Some of these results are doubtful; see the notes after them.", "structure": {"cell": {"a": 4.839, "b": 12.006, "c": 4.446}, "sites": [["La", "4c", 0, 0.1361, 0.25], ["Sn", "4c", 0, 0.4136, 0.25]], "relaxed_in": "r²SCAN", "starting_structure": "a calculated one from the Materials Project"}, "values": {"electron_phonon_coupling_lambda": 0.37, "lambda_by_the_element_that_moves": {"La": 0.18, "Sn": 0.19}, "three_lowest_branches_share_of_lambda_percent": 40, "most_strongly_coupled_share_of_the_zone_that_gives_half_of_lambda_percent": 35, "superconducting_temperature_K": 0.0, "superconducting_temperature_at_other_mu_star_K": {"0.10": 0.28, "0.16": 0}, "superconducting_temperature_anisotropic_K": 0.12, "sommerfeld_coefficient_with_phonon_enhancement_mJ_per_K2_per_mol_of_formula_units": 4.6, "states_of_both_spins_at_fermi_level_per_eV_per_atom": 0.72, "plasma_energy_eV": 2.9, "root_mean_square_fermi_speed_1e6_m_per_s": 0.38, "coupling_weighted_logarithmic_mean_phonon_energy_meV": 10, "coupling_weighted_root_mean_square_phonon_energy_meV": 12, "lambda_times_mean_square_phonon_energy_meV2": 50, "phonon_energy_below_which_half_of_lambda_lies_meV": 11, "highest_phonon_energy_meV": 18}, "ground_state": {"method": "r²SCAN", "program": "dft", "energy_above_hull_meV_per_atom": 0, "magnetic_order": "none"}, "notes_on_the_results": {"notes": ["With an eighth of the points on the mesh for the Fermi surface, λ comes out within 1%. The full mesh's density of states is within 3% of the converged one. The phonons' own mesh wasn't refined. The phonons were calculated directly at none of the wavevectors that would double the primitive cell, so an instability there could be missed."]}, "run_times": {"this_property": ["r²SCAN single point (4 atoms, 80 k-points): 5 s on 4 vCPUs (Intel Xeon).", "r²SCAN relaxation (4 atoms, 336 k-points, 4 steps): 14 s on 4 vCPUs (Intel Xeon).", "r²SCAN relaxation (4 atoms, 1,600 k-points, 3 steps): 6 s on 16 vCPUs (AMD EPYC).", "r²SCAN DFPT electron–phonon coupling with its ground state, Boltzmann resistivity and Eliashberg equations (4 atoms, 405 k-points, 15-point q-mesh, 7,680-point fine k- and q-mesh): 18 min on 60 vCPUs (Intel Xeon).", "Together these used 18 vCPU-hours."]}}